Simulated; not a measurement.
{"formula": "K2BeSnS4", "space_group": "I-4", "property": "refractive index and optical absorption", "method": {"name": "r²SCAN+rVV10 by independent particles, moved to HSE06's gap, without excitons, local fields, phonons or spin–orbit coupling", "program": "dft", "known_error": "In our tests on 54 crystals with direct gaps over 1.2 eV, it missed the refractive index measured below the gap by 3% on average, while Abbe numbers were about a quarter too high, and absorption near the edge was often only half the measured."}, "notes": ["The onsets share the error of HSE06's gap. In our tests on 150 semiconductors to which it gave 1 to 4 eV, HSE06 missed the measured gap by 0.3 eV on average, and was up to about 1 eV too narrow in ionic ones.", "The remaining notes are on the crystal's structure and ground state.", "The gap in r²SCAN+rVV10 is typically 20 to 30% too narrow, by our tests."], "structure": {"cell": {"a": 6.884, "c": 8.227}, "sites": [["K", "2a", 0, 0, 0], ["K", "2c", 0, 0.5, 0.25], ["Be", "2b", 0, 0, 0.5], ["Sn", "2d", 0, 0.5, 0.75], ["S", "8g", 0.1538, 0.2351, 0.6081]], "relaxed_in": "r²SCAN+rVV10", "starting_structure": "a calculated one from the Alexandria database"}, "values": {"refractive_index_at_long_wavelengths": 2.16, "electronic_permittivity": 4.67, "refractive_index_at_589_nm": 2.27, "refractive_index_at_589_nm_by_polarisation": {"across c": 2.31, "along c": 2.17}, "birefringence_at_long_wavelengths": 0.127, "birefringence_at_589_nm": 0.137, "abbe_number": 14, "onset_of_direct_absorption_at_1_per_μm_eV": 3.51, "onset_above_band_gap_eV": 0.07, "onset_of_direct_absorption_at_10_per_μm_eV": 4.0, "direct_absorption_at_589_nm_per_μm": 0, "efficiency_of_an_ideal_solar_cell_0.5_μm_thick_by_direct_absorption_percent": 1.2}, "ground_state": {"method": "r²SCAN+rVV10", "program": "dft", "energy_above_hull_meV_per_atom": 28, "magnetic_order": "none"}, "notes_on_the_results": {"notes": ["Every transition is moved up by 0.58 eV, which makes the least direct gap 3.45 eV, as in HSE06. That is also its band gap.", "The transition across r²SCAN+rVV10's least direct gap, at Γ, is allowed: its Kane energy 2|p|²/m is 1.85 eV, as a mean over polarisations (0.00 across c and 5.6 along c).", "Some polarisation reaches 1 per μm at 3.45 eV, and at 3.88 eV all of them do, a spread of 0.42 eV. By axis, it is first reached at 3.88 eV across c and 3.45 eV along c.", "Up to 10 eV, the mean ε₂, smoothed by 0.1 eV, has 6 peaks, of which the lowest in energy and the most prominent are 7.4 at 4.4 eV, 3.4 at 5.1 eV, 7.2 at 5.8 eV and 6.6 at 7.9 eV."]}, "run_times": {"this_property": ["HSE06 single point (8 atoms, 4×4×4 k-mesh): 12 s on 16 vCPUs (Intel Xeon).", "r²SCAN+rVV10 single point with independent-particle optics (8 atoms, 96 k-points, 48-point k-mesh for the optics, 66 bands, k·p interpolation between the k-points): 20 s on 4 vCPUs (Intel Xeon).", "r²SCAN+rVV10 single point with independent-particle optics (8 atoms, 96 k-points, 1 k-point for the optics, 17 empty bands): 16 s on 4 vCPUs (Intel Xeon).", "Together these used 5.6 vCPU-minutes."]}}